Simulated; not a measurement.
{"formula": "Ti3NbRh2", "space_group": "P4/mmm", "property": "Bader charges", "method": {"name": "r²SCAN, with Bader's analysis of the density", "program": "our DFT code", "known_error": "In our tests on over 100 crystals, our DFT code's and VASP's mean charges of an element differed by 0.01 e in the median, and by about 0.3 e at most, in perchlorates, where our DFT code's match a calculation with all the electrons."}, "notes": ["Sites are numbered by element in the order of the structure's list, and are given only where an element's atoms differ by 0.05 e or more.", "A Bader charge is not an oxidation state: in a salt it's usually smaller, and in an alloy it also counts how the atoms share the space.", "Our own script averages the atoms' charges, and gives any maximum of the density on a bond between two like atoms of a non-metal or metalloid to those atoms.", "Electrons between the atoms, as in an electride, count as an atom's unless the density has a maximum there."], "structure": {"cell": {"a": 3.129, "c": 9.529}, "sites": [["Ti", "1a", 0, 0, 0], ["Ti", "2g", 0, 0, 0.324], ["Nb", "1d", 0.5, 0.5, 0.5], ["Rh", "2h", 0.5, 0.5, 0.1556]], "relaxed_in": "r²SCAN", "starting_structure": "a calculated one from the Alexandria database"}, "values": {"mean_charges_e": {"Ti": 1.22, "Nb": -0.65, "Rh": -1.51}, "charges_of_unlike_sites_e": {"Ti1": 1.49, "Ti2": 1.09}, "mean_basin_volumes_Å3": {"Ti": 10.5, "Nb": 20.5, "Rh": 20.7}}, "ground_state": {"method": "r²SCAN", "program": "our DFT code", "energy_above_hull_meV_per_atom": 41, "magnetic_order": "none"}, "run_times": {"this_property": ["Our DFT code, r²SCAN single point with Bader charges (6 atoms, 968 k-points): 13 s on 4 vCPUs (AMD EPYC)."]}}